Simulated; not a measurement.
{"formula": "Co2Sn", "space_group": "Pnma", "property": "altermagnetism and spin splitting", "method": {"name": "r²SCAN", "program": "dft", "known_error": "Its classing of a given order agreed with a second analysis for all 137 antiferromagnets in our tests, so it is as sure as the calculated order and structure."}, "notes": ["In the calculated order, spins are parallel out to 2.59 Å, and opposed in half of the Co1–Co2 pairs at 2.83 Å and in half of the Co2–Co2 pairs at 2.88 Å. An element's sites are numbered as they come in the structure. The real crystal's pattern can be another.", "The values leave out spin–orbit coupling.", "The remaining notes are on the crystal's structure and ground state.", "r²SCAN puts the magnetic metals Cr, Fe and Co too low in energy beside many of their compounds, so one that has been made can seem unstable, most of all where that element is among its competing phases. r²SCAN puts grey tin, the reference for Sn, about 0.1 eV per atom too far below white tin, the metal (against the real difference in Mehl et al., arXiv:2010.07168). So a metal's formation energy can be about 0.1 eV too high for each Sn atom, as our fit to measured intermetallics also finds, with a wide scatter. That changes its energy above the hull only where elemental Sn is a competing phase.", "r²SCAN can give a metal moments that are too large, or that the real one lacks, and can choose the wrong order."], "caution": "The crystal's structure or ground state is in some doubt; see the notes after the results.", "structure": {"cell": {"a": 5.177, "b": 4.166, "c": 7.699}, "sites": [["Co", "4c", 0.0502, 0.25, 0.2437], ["Co", "4c", 0.1717, 0.25, 0.5571], ["Sn", "4c", 0.1851, 0.25, 0.8949]], "relaxed_in": "r²SCAN", "starting_structure": "a calculated one from the Alexandria database"}, "values": {"is_altermagnet": false, "largest_spin_moment_within_a_sphere_μB": 1.57, "best_other_order_less_best_altermagnet_meV_per_magnetic_atom": -105}, "ground_state": {"method": "r²SCAN", "program": "dft", "energy_above_hull_meV_per_atom": 236, "magnetic_order": "antiferromagnetic"}, "notes_on_the_results": {"notes": ["It isn't an altermagnet, since a translation takes one spin's atoms to the other's, which makes the two spins' bands the same at every k-point. Of the orders that were searched, the best altermagnet lies 105 meV per Co higher. That compares the best order of each sort on the structure and k-points of the search's rougher runs, and so leaves out what each gains by relaxing.", "The remaining notes are on the crystal's structure and ground state.", "In its magnetic order, a distortion strains the crystal by up to 0.8% and shifts atoms by up to 0.03 Å, which is averaged out in the structure that is given."]}}